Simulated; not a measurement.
{"formula": "YRh2PtB", "space_group": "P4/mmm", "property": "plasma frequency and Fermi velocity", "method": {"name": "r²SCAN", "program": "The DFT code and BoltzTraP2 26.3.1", "known_error": "In our tests on 28 metals, its plasma frequencies missed the measured ones by 13% in the median and were mostly too high, most of all in the magnets Fe and FeSn, at 1.7 and 2.6 times the measured."}, "notes": ["BoltzTraP2 interpolated the bands from 624 irreducible k-points. The sums over the Fermi surface are at 300 K, without spin–orbit coupling. The plasma frequency is Drude's, unscreened. All electrons are taken to have one mean free path λ, which isn't calculated. Correlations that make electrons heavier are left out."], "values": {"plasma_frequency_eV": 1.68, "rms_fermi_velocity_1e5_m_per_s": 6.48, "resistivity_times_mean_free_path_1e-16_ohm_m2": 118, "lowest_plasma_frequency_eV": 1.27, "highest_plasma_frequency_eV": 1.85, "resistivity_times_mean_free_path_along_best_axis_1e-16_ohm_m2": 99.2, "resistivity_times_mean_free_path_along_worst_axis_1e-16_ohm_m2": 189}, "structure": {"cell": {"a": 4.217, "c": 4.192}, "sites": [["Y", "1a", 0, 0, 0], ["Rh", "2e", 0, 0.5, 0.5], ["Pt", "1c", 0.5, 0.5, 0], ["B", "1d", 0.5, 0.5, 0.5]], "relaxed_in": "r²SCAN", "starting_structure": "a calculated one from the Open Quantum Materials Database"}, "ground_state": {"method": "r²SCAN", "program": "dft", "energy_above_hull_meV_per_atom": 0, "magnetic_order": "none"}, "notes_on_the_results": {"notes": ["The plasma frequency is 1.85 eV in the ab plane and 1.27 along c, with a root mean square of 1.68. On their own k-mesh, these sums have 0.038 states per eV and atom at the Fermi level.", "The resistivity times λ is 99.2 × 10⁻¹⁶ Ω m² in the ab plane and 189 along c, with a harmonic mean of 118."]}, "run_times": {"this_property": ["r²SCAN single point with band energies, 4 runs (5 atoms, 588 k-points): from 9 s (bands at 105 k-points) to 17 s (bands at 320 k-points) on 4 vCPUs (AMD EPYC), summing to 54 s.", "r²SCAN single point with band energies (5 atoms, 588 k-points, bands at 624 k-points): 8 s on 16 vCPUs (AMD EPYC).", "BoltzTraP2, band interpolation and Boltzmann transport, 3 runs (5 atoms, 3 bands): from 4 s (105 irreducible k-points) to 8 s (624 irreducible k-points) on 4 vCPUs (AMD EPYC), summing to 16 s.", "Together these used 6.8 vCPU-minutes."]}}